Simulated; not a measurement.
{"formula": "C12H22Co5O14", "space_group": "P-1", "property": "refractive index and optical absorption", "method": {"name": "r²SCAN+rVV10 by independent particles, moved to HSE06's gap, without excitons, local fields, phonons or spin–orbit coupling", "program": "dft", "known_error": "We have no test on magnets, and in our tests on 54 other crystals with direct gaps over 1.2 eV, it missed the refractive index measured below the gap by 3% on average."}, "notes": ["The onsets share the error of HSE06's gap. In our tests on 44 magnetic insulators of 3d metals, HSE06 missed the measured gap, mostly an edge of absorption, by 0.7 eV on average, and was usually too wide.", "Coordinates of k are in the reciprocal axes of the conventional cell.", "The remaining notes are on the crystal's structure and ground state.", "Without a U, the gap in r²SCAN+rVV10 of a compound with moments on an open d shell can be several times too narrow.", "r²SCAN+rVV10 can choose the wrong magnetic order, or give one to a crystal that really has none."], "caution": "Some of these results are doubtful; see the notes after them.", "structure": {"cell": {"a": 6.285, "b": 6.94, "c": 11.312, "alpha": 80.33, "beta": 84.35, "gamma": 74}, "sites": [["Co", "1a", 0, 0, 0], ["Co", "2i", 0.2996, 0.5885, 0.087], ["Co", "2i", 0.3399, 0.2103, 0.9487], ["H", "2i", 0.0601, 0.5142, 0.718], ["H", "2i", 0.0584, 0.7291, 0.4483], ["H", "2i", 0.0462, 0.2259, 0.8146], ["H", "2i", 0.0926, 0.9392, 0.6052], ["H", "2i", 0.1565, 0.3103, 0.3551], ["H", "2i", 0.2845, 0.5388, 0.5056], ["H", "2i", 0.31, 0.7419, 0.6642], ["H", "2i", 0.2977, 0.5877, 0.8504], ["H", "2i", 0.2981, 0.9753, 0.409], ["H", "2i", 0.3729, 0.8638, 0.9017], ["H", "2i", 0.4746, 0.2187, 0.5417], ["C", "2i", 0.0102, 0.3223, 0.3062], ["C", "2i", 0.088, 0.2362, 0.1904], ["C", "2i", 0.1568, 0.7741, 0.617], ["C", "2i", 0.2111, 0.7028, 0.4948], ["C", "2i", 0.367, 0.8106, 0.4169], ["C", "2i", 0.4159, 0.7609, 0.2899], ["O", "2i", 0.0043, 0.8869, 0.8376], ["O", "2i", 0.027, 0.2587, 0.8956], ["O", "2i", 0.2425, 0.2954, 0.1248], ["O", "2i", 0.3108, 0.6501, 0.2567], ["O", "2i", 0.344, 0.8913, 0.9839], ["O", "2i", 0.3594, 0.5006, 0.9212], ["O", "2i", 0.4417, 0.164, 0.774]], "relaxed_in": "r²SCAN+rVV10", "starting_structure": "a measured one from the Crystallography Open Database"}, "values": {"refractive_index_at_long_wavelengths": 1.62, "electronic_permittivity": 2.62, "refractive_index_at_589_nm": 1.63, "refractive_index_at_589_nm_by_polarisation": {"at 58° from b": 1.58, "at 30° from c": 1.62, "at 32° from a": 1.69}, "birefringence_at_long_wavelengths": 0.105, "birefringence_at_589_nm": 0.11, "abbe_number": 56, "onset_of_direct_absorption_at_1_per_μm_eV": 4.69, "onset_above_band_gap_eV": 0.03, "onset_of_direct_absorption_at_10_per_μm_eV": 5.0, "direct_absorption_at_589_nm_per_μm": 0, "efficiency_of_an_ideal_solar_cell_0.5_μm_thick_by_direct_absorption_percent": 0.0}, "ground_state": {"method": "r²SCAN+rVV10", "program": "dft", "energy_above_hull_meV_per_atom": 88, "magnetic_order": "ferrimagnetic", "kind_of_order_is_decided_in_this_method": false}, "notes_on_the_results": {"notes": ["Every transition is moved up by 3.07 eV, which makes the least direct gap 4.66 eV, as in HSE06. That is also its band gap.", "The transition across r²SCAN+rVV10's least direct gap, at the zone-boundary point k = (0, 0.5, 0), is weak: its Kane energy 2|p|²/m is 0.01 eV, as a mean over polarisations. No transition at that point up to 3.0 eV higher has a mean Kane energy of 1 eV.", "Some polarisation reaches 1 per μm at 4.66 eV, and at 4.97 eV all of them do, a spread of 0.31 eV. The first polarisation lies at 11° from a and the last at 38° from b, 44° apart.", "Up to 12 eV, the mean ε₂, smoothed, has peaks of 0.36 at 5.0 eV, 1.0 at 7.2 eV and 2.1 at 10.2 eV.", "The shift exceeds the gap that it corrects, so the strength of the absorption near the edge is uncertain. Where that absorption is strong, the index is uncertain too, even at long wavelengths. In a magnet one shift for all transitions is crude, and those within an ion's own shell, which colour many such crystals, are missing.", "The remaining notes are on the crystal's structure and ground state.", "The magnetic order is undecided, since the lowest states are too close to rank with confidence."]}, "run_times": {"this_property": ["HSE06 single point with band energies (53 atoms, 18 k-points, bands at 7 k-points, spin-polarised): 3.3 min on 16 vCPUs (AMD EPYC).", "r²SCAN+rVV10 single point with independent-particle optics, 2 runs (53 atoms, 100 k-points, spin-polarised): 5.1 min (1 k-point for the optics, 92 empty bands) and 29 min (145 empty bands) on 16 vCPUs (AMD EPYC).", "Together these used 10 vCPU-hours."]}}